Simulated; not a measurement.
{"material": "amorphous Si₆₅B₃₅ oxynitride with 21% N", "nominal_atomic_percent": {"B": 13.2, "N": 13.08, "O": 49.21, "Si": 24.51}, "how_its_cells_were_made": "The learned potential PET-MAD-S 1.6 cooled 6 melts of about 99 atoms (starting temperature 3800 to 4400 K) at 100 to 120 K/ps, with its pressure corrected to DFT's, to 45% of their starting temperature, and then to 300 K in a few ps. VASP, in r²SCAN+rVV10 without spin, then relaxed each glass's atoms and volume at 0 K. Springs kept the hot anions from pairing. So fast a quench leaves more disorder than a real glass has, and the composition may really crystallise or unmix.", "caution": "Some of these results are doubtful; see the notes after them.", "cell": "Number 1 of 6. One cell's values scatter about the glass's.", "atoms_in_the_cell": {"B": 13, "N": 13, "O": 48, "Si": 24}, "structure": {"method": "A learned potential's quench, last relaxed in r²SCAN+rVV10 by our DFT code.", "cubic_cell_side_angstrom": 10.952, "positions_angstrom": {"B": [[9.06, 2.17, 6.42], [1.08, 8.66, 6.82], [0.47, 3.17, 1.61], [8.5, 6.66, 2.99], [1.98, 1.68, 6.55], [4.01, 0.32, 4.0], [2.25, 4.66, 2.04], [3.92, 9.05, 3.57], [5.28, 2.31, 3.48], [7.98, 0.62, 6.47], [9.39, 5.19, 9.65], [6.06, 7.42, 7.47], [2.16, 9.6, 8.91]], "N": [[9.99, 8.43, 0.2], [7.59, 2.08, 6.57], [9.37, 0.79, 6.1], [6.23, 8.5, 8.48], [4.11, 10.03, 4.42], [10.74, 4.84, 9.14], [3.58, 2.12, 9.27], [4.8, 6.69, 7.37], [3.0, 10.71, 9.23], [1.04, 1.98, 2.32], [3.96, 1.52, 3.4], [1.11, 8.25, 1.7], [9.97, 3.23, 6.77]], "O": [[8.07, 6.79, 4.28], [7.5, 4.53, 5.51], [4.59, 3.5, 0.31], [1.7, 2.88, 5.96], [1.07, 1.34, 10.27], [0.06, 9.43, 6.3], [9.78, 0.45, 0.33], [7.44, 10.39, 6.84], [7.1, 7.06, 6.65], [0.91, 4.44, 1.85], [4.22, 7.46, 9.91], [5.5, 6.04, 4.87], [0.97, 0.86, 6.96], [3.14, 1.16, 0.89], [3.09, 3.62, 2.29], [3.03, 5.52, 5.72], [5.2, 4.03, 6.53], [3.67, 8.13, 2.74], [3.28, 1.27, 6.72], [7.59, 10.63, 1.38], [1.09, 6.54, 10.69], [5.83, 2.4, 4.69], [6.56, 6.88, 10.78], [10.46, 2.99, 0.67], [8.99, 5.81, 10.76], [9.39, 1.2, 2.79], [0.47, 0.38, 4.45], [5.33, 0.21, 7.94], [1.12, 7.34, 6.53], [5.7, 9.53, 10.95], [7.65, 6.11, 2.08], [4.49, 4.85, 9.13], [9.8, 2.16, 9.22], [9.75, 7.09, 2.72], [2.06, 9.2, 7.6], [9.76, 9.69, 2.58], [2.23, 4.17, 10.29], [10.54, 2.91, 4.29], [1.44, 9.0, 9.87], [7.39, 10.74, 9.5], [1.7, 7.1, 4.08], [2.76, 5.91, 2.01], [7.04, 4.17, 0.46], [2.33, 6.04, 8.52], [5.91, 2.77, 2.4], [6.24, 1.47, 0.15], [0.49, 5.12, 5.4], [8.5, 4.45, 8.86]], "Si": [[2.64, 1.05, 10.28], [2.16, 7.31, 2.56], [6.59, 10.15, 8.2], [6.01, 2.96, 0.78], [2.75, 2.03, 2.21], [4.59, 5.51, 6.11], [9.15, 10.92, 1.74], [5.72, 8.11, 10.1], [3.75, 3.67, 9.91], [7.09, 6.1, 5.31], [0.23, 3.56, 5.62], [9.82, 3.58, 8.41], [10.89, 0.06, 5.98], [0.63, 8.09, 10.92], [6.53, 3.26, 5.89], [3.91, 6.33, 8.77], [10.82, 1.53, 3.48], [7.52, 5.75, 0.51], [3.87, 0.82, 8.18], [10.5, 1.7, 10.6], [1.61, 6.27, 5.46], [10.29, 8.34, 1.82], [6.73, 10.85, 0.03], [1.32, 5.38, 9.64]]}}, "density": {"method": "The volume that VASP's r²SCAN+rVV10 gave after the learned potential's quench.", "known_error": "It was 4% from the measured density (root mean square) in 45 oxide glasses and dense films.", "g_per_cm3": 2.23}, "thermal_conductivity": {"method": "Calculated by the harmonic theory of Allen and Feldman, in r²SCAN+rVV10 without spin, by our plane-wave PAW DFT code. That relaxed the cell's atoms again at its volume, to 0.003 eV/Å, and found its force constants by perturbation theory, at 500 eV and Γ. They were interpolated to 4×4×4 wavevectors, with the long-ranged forces of the Born charges. A mode's diffusivity sums its couplings to the others by the heat flux, and we gave that sum's delta function a Gaussian's standard deviation of 1.8 meV, which is four spacings of the lower half of the modes. The modes have Bose–Einstein statistics, and the structure is frozen at every temperature. Anharmonicity, the long free paths of sound waves, any electrons' heat and a film's interfaces are left out.", "known_error": "It usually reads low, and it failed its check on films. For about 55 bulk oxide glasses at room temperature, it gave a median 0.8 of the measured value, and 0.65 to 1.1 for eight in ten. About a quarter of those were measured as diffusivities, which we multiplied by our own heat capacities. For 19 oxide and nitride films the median was 0.8 too, but that range was 0.5 to 1.6, and it predicted the changes between one laboratory's films no better than assuming none. In–Zn and In–Ga–Zn oxides read 0.45 to 0.75, and no oxide of Hf or Zr could be checked. Other temperatures are nearly unchecked, and the cold values can be much lower still, as Si₃N₄'s was at 100 K.", "at_300_k_w_per_m_k": 0.79, "along_x_y_and_z_at_300_k_w_per_m_k": [0.719, 0.917, 0.733], "by_temperature_w_per_m_k": {"100 K": 0.367, "150 K": 0.52, "200 K": 0.635, "250 K": 0.722, "300 K": 0.79, "400 K": 0.885, "500 K": 0.947, "600 K": 0.989}}, "dielectric_response": {"method": "Perturbation theory in r²SCAN+rVV10 by our DFT code, on a shifted 2×2×2 mesh, with the ions' part from the harmonic modes at Γ. One soft mode can dominate that part in a cell.", "known_error": "These weren't themselves checked against measurements. In 356 oxide cells both constants were a median 2% above those of a method in VASP, whose static constant erred by about 25% against measured oxides. That one was 1.6 to 1.8 times too high for five of nine films with much La or Zr, and only 0.4 to 0.6 of the four highest measured constants, those of Nb₂O₅, SrTa₂O₆, LaLuO₃ and a bismuth borate.", "electronic_dielectric_constant": 2.43, "static_dielectric_constant": 4.2, "mean_born_charges_e": {"B": 2.07, "N": -1.87, "O": -1.66, "Si": 3.21}}, "notes_on_the_results": {"caution": ["In this cell, as last relaxed in r²SCAN+rVV10 by our DFT code, boron has only two neighbours within 2 Å at 2 of 13 sites. The learned potential's fast quench often leaves such atoms, which a real glass needn't have. In r²SCAN+rVV10, cells with them typically have a harmonic mode at 1,800 to 2,100 cm⁻¹, which cells without them lack."]}, "run_times": ["r²SCAN+rVV10 relaxation, perturbation theory with a field and Allen–Feldman sums in our DFT code (98 atoms): 333 s on 16 vCPUs (AMD EPYC)."]}